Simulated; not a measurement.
{"formula": "Ba8RhN2", "space_group": "C2/m", "property": "electric field gradients and quadrupole couplings", "method": {"name": "r²SCAN+rVV10", "program": "dft", "known_error": "These runs use the DFT code's usual PAW data, as the ground state did."}, "notes": ["The gradients are for atoms at rest. Vzz is the tensor's principal value of largest size. A coupling is the size of eQVzz/h, for the isotope's tabulated quadrupole moment Q (Stone, IAEA, INDC(NDS)-0833, 2021). A site's number counts its element's sites in the structure's order.", "The remaining notes are on the crystal's structure and ground state.", "r²SCAN+rVV10 can give a metal moments that are too large, or that the real one lacks, and can choose the wrong order."], "caution": "Some of these results are doubtful; see the notes after them.", "values": {"sites": {"Ba1": {"Vzz_1e21_V_per_m2": -17.9, "asymmetry": 0.14, "isotope": "137Ba", "quadrupole_coupling_size_MHz": 102, "highest_NQR_line_MHz": 51.3}, "Ba2": {"Vzz_1e21_V_per_m2": -17.5, "asymmetry": 0.06, "isotope": "137Ba", "quadrupole_coupling_size_MHz": 100, "highest_NQR_line_MHz": 50.1}, "Ba3": {"Vzz_1e21_V_per_m2": -13.9, "asymmetry": 0.12, "isotope": "137Ba", "quadrupole_coupling_size_MHz": 79.1, "highest_NQR_line_MHz": 39.6}, "Rh": {"Vzz_1e21_V_per_m2": -2.82, "asymmetry": 0.38}, "N": {"Vzz_1e21_V_per_m2": -0.82, "asymmetry": 0.73, "isotope": "14N", "quadrupole_coupling_size_MHz": 0.405, "highest_NQR_line_MHz": 0.378}}}, "structure": {"cell": {"a": 14.226, "b": 10.661, "c": 7.115, "beta": 90.07}, "sites": [["Ba", "4i", 0.1795, 0, 0.2746], ["Ba", "4i", 0.3617, 0, 0.7207], ["Ba", "8j", 0.1083, 0.1804, 0.7638], ["Rh", "2a", 0, 0, 0], ["N", "4i", 0.1988, 0, 0.6231]], "relaxed_in": "r²SCAN+rVV10", "starting_structure": "a calculated one from the Alexandria database"}, "ground_state": {"method": "r²SCAN+rVV10", "program": "dft", "energy_above_hull_meV_per_atom": 75, "magnetic_order": "ferromagnetic"}, "notes_on_the_results": {"notes": ["At Ba1, Ba2, Ba3 and Rh, a coarser mesh of k-points may change the gradient by up to a quarter, or by 0.04 × 10²¹ V/m² where it is small.", "The gradients are those of the magnetic state, whose order, uneven filling of the orbitals or slight distortion can give a site a gradient or an asymmetry that the structure's symmetry forbids. Where it makes a site's atoms differ, the largest is given. Vzz runs from ±0.73 to 0.82 at N and from −17.5 to −16.8 at Ba2. An NQR line leaves out the hyperfine field of that order, which would split it.", "The remaining notes are on the crystal's structure and ground state.", "A distortion to a lower symmetry shifts atoms by up to 0.05 Å, which is averaged out in the structure that is given."]}, "run_times": {"this_property": ["r²SCAN+rVV10 single point with electric field gradients (11 atoms, 360 k-points, spin-polarised): 2.5 min on 16 vCPUs (Intel Xeon).", "r²SCAN+rVV10 single point with electric field gradients on a coarser k-mesh as a check (11 atoms, 192 k-points, spin-polarised): 5.2 min on 16 vCPUs (Intel Xeon).", "Together these used 2.0 vCPU-hours."]}}